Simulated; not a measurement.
{"material": "amorphous In₆₃Sn₂₃Si₈W₆ oxide", "nominal_atomic_percent": {"In": 22.95, "O": 63.57, "Si": 2.91, "Sn": 8.38, "W": 2.19}, "how_its_cells_were_made": "The learned potential PET-MAD-S 1.6 cooled 6 melts of about 98 atoms (starting temperature 3600 to 4300 K) at 78 to 95 K/ps, with its pressure corrected to DFT's, to 45% of their starting temperature, and then to 300 K in a few ps. VASP, in r²SCAN+rVV10 without spin, then relaxed each glass's atoms and volume at 0 K. Springs kept the hot anions from pairing. So fast a quench leaves more disorder than a real glass has, and the composition may really crystallise or unmix.", "cell": "Number 2 of 6. One cell's values scatter about the glass's.", "atoms_in_the_cell": {"In": 22, "O": 61, "Si": 3, "Sn": 8, "W": 2}, "structure": {"method": "A learned potential's quench, last relaxed in r²SCAN+rVV10 by our DFT code.", "cubic_cell_side_angstrom": 10.964, "positions_angstrom": {"In": [[9.89, 5.03, 8.7], [1.1, 3.8, 0.65], [0.93, 7.73, 1.07], [1.08, 2.69, 8.59], [10.37, 2.77, 5.39], [4.3, 2.22, 6.62], [8.74, 7.99, 8.33], [9.81, 0.01, 6.74], [4.35, 3.92, 9.38], [2.8, 7.06, 9.65], [1.88, 10.85, 6.22], [0.45, 10.05, 9.22], [6.97, 2.26, 3.87], [7.41, 2.81, 7.41], [7.59, 10.81, 9.57], [3.69, 9.46, 1.86], [3.02, 5.19, 6.58], [6.08, 7.48, 3.04], [2.69, 2.87, 3.96], [9.52, 9.02, 3.77], [4.02, 2.14, 1.12], [6.8, 10.63, 5.51]], "O": [[5.54, 2.54, 8.32], [8.26, 3.54, 1.29], [7.95, 9.45, 0.15], [7.11, 4.42, 3.76], [7.26, 1.01, 0.42], [8.72, 1.74, 6.21], [3.12, 1.21, 5.22], [7.95, 4.26, 9.05], [0.42, 0.25, 0.04], [1.58, 9.77, 2.0], [4.04, 8.36, 8.45], [8.37, 1.67, 9.03], [9.45, 5.17, 4.79], [3.95, 3.86, 5.26], [4.39, 6.93, 5.73], [10.76, 7.63, 4.63], [0.8, 3.67, 4.17], [5.07, 9.45, 6.07], [10.19, 10.78, 2.72], [6.17, 1.73, 5.71], [7.77, 8.74, 2.68], [9.08, 2.61, 3.58], [9.32, 9.96, 8.63], [0.78, 0.74, 8.04], [0.21, 0.76, 5.32], [5.6, 8.74, 1.39], [4.88, 5.8, 2.54], [1.11, 8.38, 10.05], [10.04, 6.7, 7.42], [3.1, 7.79, 0.79], [6.65, 10.58, 7.64], [2.82, 3.87, 2.0], [6.77, 7.84, 7.86], [4.77, 5.35, 7.83], [10.73, 3.68, 7.26], [4.36, 8.62, 3.72], [10.71, 2.28, 1.54], [2.09, 1.37, 2.37], [2.86, 3.4, 7.81], [0.44, 9.35, 7.11], [2.48, 8.84, 5.66], [10.08, 7.84, 1.92], [9.09, 6.89, 10.08], [10.4, 4.74, 2.16], [3.63, 0.12, 7.75], [7.33, 4.8, 6.36], [5.42, 10.3, 9.8], [2.78, 2.73, 10.5], [7.31, 6.24, 1.64], [5.84, 3.58, 0.06], [10.83, 3.66, 9.98], [4.69, 0.25, 1.52], [1.45, 5.91, 5.45], [8.64, 9.68, 5.57], [1.72, 6.53, 2.74], [6.93, 0.22, 3.45], [1.5, 5.81, 0.16], [4.08, 5.62, 10.57], [1.93, 6.52, 7.87], [5.42, 2.84, 2.57], [7.09, 6.79, 4.89]], "Si": [[9.62, 3.3, 2.23], [4.0, 8.45, 5.29], [7.87, 5.32, 4.88]], "Sn": [[0.76, 7.48, 6.48], [0.27, 5.68, 3.85], [6.3, 4.52, 1.85], [8.44, 7.65, 0.84], [7.65, 2.83, 10.46], [6.03, 6.4, 6.79], [3.19, 5.84, 1.47], [6.68, 10.41, 1.6]], "W": [[0.63, 0.4, 1.8], [4.91, 9.88, 8.15]]}}, "density": {"method": "The volume that VASP's r²SCAN+rVV10 gave after the learned potential's quench.", "known_error": "It was 4% from the measured density (root mean square) in 45 oxide glasses and dense films.", "g_per_cm3": 6.18}, "thermal_conductivity": {"method": "Calculated by the harmonic theory of Allen and Feldman, in r²SCAN+rVV10 without spin, by our plane-wave PAW DFT code. That relaxed the cell's atoms again at its volume, to 0.003 eV/Å, and found its force constants by perturbation theory, at 500 eV and Γ. They were interpolated to 4×4×4 wavevectors, with the long-ranged forces of the Born charges. A mode's diffusivity sums its couplings to the others by the heat flux, and we gave that sum's delta function a Gaussian's standard deviation of 1.1 meV, which is four spacings of the lower half of the modes. The modes have Bose–Einstein statistics, and the structure is frozen at every temperature. Anharmonicity, the long free paths of sound waves, any electrons' heat and a film's interfaces are left out.", "known_error": "It usually reads low, and it failed its check on films. For about 55 bulk oxide glasses at room temperature, it gave a median 0.8 of the measured value, and 0.65 to 1.1 for eight in ten. About a quarter of those were measured as diffusivities, which we multiplied by our own heat capacities. For 19 oxide and nitride films the median was 0.8 too, but that range was 0.5 to 1.6, and it predicted the changes between one laboratory's films no better than assuming none. In–Zn and In–Ga–Zn oxides read 0.45 to 0.75, and no oxide of Hf or Zr could be checked. Other temperatures are nearly unchecked, and the cold values can be much lower still, as Si₃N₄'s was at 100 K.", "at_300_k_w_per_m_k": 0.644, "along_x_y_and_z_at_300_k_w_per_m_k": [0.635, 0.643, 0.655], "by_temperature_w_per_m_k": {"100 K": 0.376, "150 K": 0.485, "200 K": 0.559, "250 K": 0.609, "300 K": 0.644, "400 K": 0.687, "500 K": 0.711, "600 K": 0.725}}, "dielectric_response": {"method": "Perturbation theory in r²SCAN+rVV10 by our DFT code, on a shifted 2×2×2 mesh, with the ions' part from the harmonic modes at Γ. One soft mode can dominate that part in a cell.", "known_error": "These weren't themselves checked against measurements. In 356 oxide cells both constants were a median 2% above those of a method in VASP, whose static constant erred by about 25% against measured oxides. That one was 1.6 to 1.8 times too high for five of nine films with much La or Zr, and only 0.4 to 0.6 of the four highest measured constants, those of Nb₂O₅, SrTa₂O₆, LaLuO₃ and a bismuth borate.", "electronic_dielectric_constant": 3.99, "static_dielectric_constant": 11.6, "mean_born_charges_e": {"In": 3.26, "O": -2.05, "Si": 3.44, "Sn": 4.05, "W": 5.22}}, "run_times": ["r²SCAN+rVV10 relaxation, perturbation theory with a field and Allen–Feldman sums in our DFT code (96 atoms): 1,125 s on 16 vCPUs (AMD EPYC)."]}